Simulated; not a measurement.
{"formula": "LaRhTe", "space_group": "F-43m", "property": "piezoelectric response", "method": {"name": "r²SCAN+rVV10, from the Berry phases and stresses of strained cells, the Born charges and the vibrations at Γ, at 0 K, with the response to a field in r²SCAN", "program": "dft", "known_error": "In our tests of r²SCAN on three crystals like wurtzite, d₃₃ was 2 to 20% from the measured one, and a soft crystal's coefficients, or those whose electrons' and atoms' parts largely cancel, can be much further off."}, "notes": ["The coefficients are the independent ones of one domain, in Voigt's notation, with x along a and y in the plane of a and b. e is for a held strain, and d for a free crystal. Both change sign in the inverted crystal.", "The values leave out spin–orbit coupling.", "The remaining notes are on the crystal's structure and ground state.", "Without spin–orbit coupling, a narrow gap in r²SCAN+rVV10 of a compound of Sb, Te, Hg or Tl can be too wide as well as too narrow."], "caution": "Some of these results are doubtful; see the notes after them.", "structure": {"cell": {"a": 6.71}, "sites": [["La", "4a", 0, 0, 0], ["Rh", "4c", 0.25, 0.25, 0.25], ["Te", "4b", 0.5, 0.5, 0.5]], "relaxed_in": "r²SCAN+rVV10", "starting_structure": "a calculated one from the Alexandria database"}, "values": {"largest_longitudinal_e_C_per_m2": 0.17, "largest_longitudinal_d_pC_per_N": 3.6, "largest_shear_d_pC_per_N": 6.2, "size_of_hydrostatic_d_pC_per_N": 0.0, "largest_longitudinal_g_mV_m_per_N": 18.1, "largest_thickness_coupling_k2_percent": 0.1, "largest_shear_thickness_coupling_k2_percent": 0.5, "largest_clamped_film_e31f_C_per_m2": 0.24, "largest_harvesting_figure_GPa": 0.29, "e_C_per_m2": {"e14": 0.15}, "d_pC_per_N": {"d14": 6.2}, "elastic_constants_GPa": {"C11": 177, "C12": 57.0, "C44": 24.2}}, "ground_state": {"method": "r²SCAN+rVV10", "program": "dft", "energy_above_hull_meV_per_atom": 40, "magnetic_order": "none"}, "notes_on_the_results": {"notes": ["The longitudinal e is largest in size along [111], at +0.17 C/m². Of that, −0.41 comes from the electrons with the atoms held, and +0.58 from the atoms' shifts, to which the vibration at 89 cm⁻¹ (67% Rh and 29% Te, by kinetic energy) gives +0.33.", "A plate's most nearly longitudinal thickness vibration has a coupling k² of up to 0.1%, with the plate's normal along [111]. Along it, the static permittivity with the cell held is 22.1, and the stiffness against stretching is 129 GPa. A shear thickness vibration's k² is up to 0.5%, with the normal along [110]. Its motion is along (x, y, z) = (0.00, 0.00, 1.00), with an e of 0.15 C/m² in size and a stiffness at zero field of 24.2 GPa. The static permittivity along that normal is 22.1.", "In a film that its substrate holds in the plane, the transverse coefficient e₃₁,f, which is the charge on its faces for a stretch in the plane, is up to 0.24 C/m² in size, with the film's normal along (x, y, z) = (0.40, 0.40, 0.82). With that normal, e₃₁,f is −0.24 C/m² for a stretch along (x, y, z) = (0.71, −0.71, 0.00), against −0.09 for one across that. Of the −0.24, +0.56 comes from the electrons with the atoms held, and −0.80 from the atoms' shifts, to which the vibration at 89 cm⁻¹ (67% Rh and 29% Te, by kinetic energy) gives −0.45. The harvesting figure e₃₁,f²/ε is up to 0.29 GPa, with the normal along (x, y, z) = (0.40, 0.40, 0.82), where the film's relative permittivity is 22.1.", "In size, the largest longitudinal d is 3.6 pC/N, along [111]. The largest voltage coefficient g of a plate with electrodes on its faces, which is d over the free crystal's permittivity, both along its normal, is 18.1 mV m/N, along [111]. The largest shear coefficient of any cut is 6.2 pC/N in size, with the field along [001], and the shear in the plane normal to the field. The crystal isn't polar, so an equal pressure on all sides gives no polarisation.", "A run warned that its k-mesh is coarse for the Berry phase, since the states at two neighbouring points overlap by only 0.75. So e and the figures that follow from it may be off, by an amount that we haven't tested.", "The remaining notes are on the crystal's structure and ground state.", "Another structure of this formula, one from Alexandria in space group P-6m2, lies 18 meV per atom below the crystal."]}, "run_times": {"this_property": ["r²SCAN+rVV10 finite-difference Γ-point phonons with their ground state (3 atoms, 7×7×7 k-mesh): 35 s on 4 vCPUs (Intel Xeon).", "r²SCAN DFPT permittivity and Born charges with their ground state (3 atoms, 7×7×7 k-mesh, further k-points of its own for the field's response): 19 s on 4 vCPUs (AMD EPYC).", "r²SCAN+rVV10 single point with Berry-phase polarisation, 3 runs (3 atoms, 7×7×7 k-mesh): 8 to 12 s each on 4 vCPUs (Intel Xeon), summing to 32 s.", "Together these used 5.7 vCPU-minutes."]}}